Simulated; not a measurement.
{"formula": "Ba2Au4In3Sb", "space_group": "P-4m2", "property": "electric field gradients and quadrupole couplings", "method": {"name": "r²SCAN", "program": "dft", "known_error": "These runs use's own PAW data, which differ from the ground state's."}, "notes": ["The gradients are for atoms at rest. Vzz is the tensor's principal value of largest size. A coupling is the size of eQVzz/h, for the isotope's tabulated quadrupole moment Q (Stone, IAEA, INDC(NDS)-0833, 2021). A site's number counts its element's sites in the structure's order.", "Spin–orbit coupling is left out, which can move the gradients at and beside Au, In and Sb. In our tests it moved some heavy elements' by next to nothing, and Bi's in Bi₂Se₃ by over half."], "caution": "Some of these results are doubtful; see the notes after them.", "values": {"sites": {"Ba": {"Vzz_1e21_V_per_m2": -1.82, "asymmetry": 0.38, "isotope": "137Ba", "quadrupole_coupling_size_MHz": 10.4, "highest_NQR_line_MHz": 5.32}, "Au1": {"Vzz_1e21_V_per_m2": 14.3, "asymmetry": 0.0, "Vzz_axis": "along c", "isotope": "197Au", "quadrupole_coupling_size_MHz": 189, "highest_NQR_line_MHz": 94.3}, "Au2": {"Vzz_1e21_V_per_m2": 15.7, "asymmetry": 0.0, "Vzz_axis": "along c", "isotope": "197Au", "quadrupole_coupling_size_MHz": 207, "highest_NQR_line_MHz": 104}, "Au3": {"Vzz_1e21_V_per_m2": 4.28, "asymmetry": 0.57, "Vzz_axis": "at right angles to c", "isotope": "197Au", "quadrupole_coupling_size_MHz": 56.6, "highest_NQR_line_MHz": 29.8}, "In1": {"Vzz_1e21_V_per_m2": -10.5, "asymmetry": 0.0, "isotope": "115In", "quadrupole_coupling_size_MHz": 196, "highest_NQR_line_MHz": 32.7}, "In2": {"Vzz_1e21_V_per_m2": -4.5, "asymmetry": 0.17, "isotope": "115In", "quadrupole_coupling_size_MHz": 83.9, "highest_NQR_line_MHz": 14.0}, "Sb": {"Vzz_1e21_V_per_m2": -15.0, "asymmetry": 0.0, "isotope": "121Sb", "quadrupole_coupling_size_MHz": 196, "highest_NQR_line_MHz": 58.9}}}, "structure": {"cell": {"a": 4.961, "c": 10.824}, "sites": [["Ba", "2g", 0, 0.5, 0.2466], ["Au", "1a", 0, 0, 0], ["Au", "1b", 0.5, 0.5, 0], ["Au", "2g", 0, 0.5, 0.6321], ["In", "1c", 0.5, 0.5, 0.5], ["In", "2g", 0, 0.5, 0.8847], ["Sb", "1d", 0, 0, 0.5]], "relaxed_in": "r²SCAN", "starting_structure": "a calculated one from the Alexandria database"}, "ground_state": {"method": "r²SCAN", "program": "dft", "energy_above_hull_meV_per_atom": 89, "magnetic_order": "none"}, "notes_on_the_results": {"notes": ["At Au1, a coarser mesh of k-points changes the gradient by 5%.", "By Löwdin's projections in the DFT code, Au1's d orbitals hold 9.67 electrons, and dxy + dx²−y² − (dxz + dyz)/2 − dz² is −0.02, with z along the axis of Vzz; Au2's d orbitals hold 9.68 electrons, and dxy + dx²−y² − (dxz + dyz)/2 − dz² is −0.02, with z along the axis of Vzz; Au3's d orbitals hold 9.64 electrons, and dxy + dx²−y² − (dxz + dyz)/2 − dz² is +0.01, with z along the axis of Vzz. These counts move charge from anions to cations, so they compare only between sites with like neighbours, and to about 0.03 electron. A positive imbalance makes Vzz more positive, but uneven p orbitals, which aren't counted, often outweigh it.", "The gradient at Au1, Au2 and Au3 is less sure than the known error says. Those of linear gold(I) were 11 to 38% too small, and those of square-planar gold(III) up to 1.9 mm/s off, most of all where the measured one is near zero.", "At Ba, In1, In2 and Sb, a coarser mesh of k-points may change the gradient by up to a quarter, or by 0.04 × 10²¹ V/m² where it is small."]}, "run_times": {"this_property": ["r²SCAN single point with electric field gradients (10 atoms, 1,440 k-points): 3.5 min on 4 vCPUs (Intel Xeon).", "r²SCAN single point with electric field gradients on a coarser k-mesh as a check (10 atoms, 648 k-points): 56 s on 4 vCPUs (Intel Xeon).", "r²SCAN single point (10 atoms, 384 k-points): 50 s on 4 vCPUs (AMD EPYC).", "Together these used 21 vCPU-minutes."]}}